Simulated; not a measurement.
{"formula": "Ca3Mg2Zn7", "space_group": "R-3m", "property": "orbital make-up of the electronic states", "method": {"name": "r²SCAN, with Löwdin's projections of the states", "program": "our DFT code", "known_error": "In our tests on 61 crystals, our DFT code and VASP agreed within 0.05 eV on a centre and 1 point on a share nine times in ten, but another choice of orbitals often changes a share by 10 to 60% of itself, and typically moves a centre by 0.1 eV, or by 0.3 for an early metal's d and 0.7 for a metal's p."}, "notes": ["Our DFT code projects the states on free atoms' orbitals, made orthogonal by Löwdin's method, and our own script averages over energy, so counts and shares are approximate.", "A shell's centre is the mean energy of the middle 80% of its filled states, over all its element's atoms, and its marks are the means around their 10% and 90% points. Its count includes its share of the bonds, so a formally empty shell has one too.", "In our tests against measurement (in arXiv:1505.05245 and arXiv:2007.11150), r²SCAN put the d states of Zn and Cd 1.6 to 3.2 eV too high.", "Energies are from the Fermi level, and states are counted down to −17 eV. A shell may have gaps between its marks, so its centre is a mean and needn't be a level. Weight in a distant band can pull a mark far out, and the centre too.", "Densities of states are of both spins, and are converged to about 5%, except beside narrow peaks and in dips. Those at the Fermi level are averaged over about 0.1 eV, so beside a steep edge they take in its tail.", "The empty d shell of Ca is projected on for the shares, and not for the counts.", "The d shell of Ca is wide enough to take in part of the neighbours' states, so its weight at the Fermi level can be too high."], "caution": "Some of these results are doubtful; see the notes after them.", "structure": {"cell": {"a": 5.577, "c": 26.305}, "sites": [["Ca", "3a", 0, 0, 0], ["Ca", "6c", 0, 0, 0.1407], ["Mg", "6c", 0, 0, 0.3336], ["Zn", "3b", 0, 0, 0.5], ["Zn", "18h", 0.1645, 0.8355, 0.2473]], "relaxed_in": "r²SCAN", "starting_structure": "a calculated one from the Alexandria database"}, "values": {"filled_shells": {"Zn 3d": {"electrons_per_atom": 10.0, "centre_eV": -7.37, "lower_mark_eV": -7.7, "upper_mark_eV": -7.0}}, "states_at_the_fermi_level_per_eV_per_atom": 0.43, "mean_states_per_eV_per_atom_in_ranges_from_the_fermi_level": {"−1.5 to 0 eV": 0.44, "−0.3 to 0 eV": 0.45, "0 to 0.3 eV": 0.38, "0 to 1.5 eV": 0.37}, "shares_at_the_fermi_level_percent": {"Ca 3d": 38, "Zn 3d": 1, "the rest": 61}, "states_at_the_fermi_level_per_eV_per_atom_of_its_element": {"Ca 3d": 0.65, "Zn 3d": 0.007}}, "ground_state": {"method": "r²SCAN", "program": "our DFT code", "energy_above_hull_meV_per_atom": 24, "magnetic_order": "none"}, "notes_on_the_results": {"notes": ["Within 1.5 eV of the Fermi level the density of states, per eV and atom and averaged over about 0.1 eV, is highest (0.52) at −0.30 eV. Within 1.5 eV of the Fermi level it is lowest (0.30) at the lower end of that range.", "The rest of the states lies in shells that aren't named, such as most elements' outer s, or in no orbital, as between the atoms. At the Fermi level it is so large that the named shells are a poor description. Most metals' empty p shells aren't projected on, so their neighbours' counts and shares take in part of that weight."]}, "run_times": {"this_property": ["Our DFT code, r²SCAN single point with density of states, 2 runs (12 atoms, 8×8×8 k-mesh, 14×14×14 k-mesh for the density of states): 33 to 35 s each on 16 vCPUs (AMD EPYC).", "Of these, the runs added for the analysis of the shells (methods run: r²SCAN) used 9.3 vCPU-minutes.", "Of these, the runs added for the analysis of the Fermi level (methods run: r²SCAN) used 8.8 vCPU-minutes.", "A calculation may also rest on runs that weren't added for it."]}}